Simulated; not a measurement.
{"formula": "NaBH4", "space_group": "P4_2/nmc", "property": "the elastic constants, and the bulk, shear and Young's moduli", "method": {"name": "small strains, starting from the crystal as relaxed in vdW-DF-cx", "program": "VASP 6.6.1", "run_in": "vdW-DF-cx", "as_run": ["VASP strained the relaxed crystal, in vdW-DF-cx."], "by_quantity": ["elastic constant C₁₁, elastic constant C₁₂, elastic constant C₁₃, elastic constant C₃₃, elastic constant C₄₄, elastic constant C₆₆: vdW-DF-cx; in the model cell's axes, which needn't be the real crystal's"], "in_general": "The cell is strained slightly along each independent direction, its atoms are relaxed, and the elastic constants are read from the stresses, in the ground state's own method and magnetic order. The moduli are Hill's means for a dense polycrystal at 0 K. They say how a perfect crystal gives at first, and nothing of when it yields or breaks. Our DFT code, VASP or ABINIT gives the forces and stresses, and our own scripts fit the constants to them. Outside our DFT code they also relax the atoms, and they correct VASP's stress for its cutoff.", "caveats": ["At room temperature it is cubic, with its BH₄ ions oriented at random. This is the ordered tetragonal form that it takes when cold."]}, "notes": ["VASP strained the relaxed crystal, in vdW-DF-cx."], "structure": {"origin_choice": 2, "cell": {"a": 4.323, "c": 5.87}, "sites": [["Na", "2a", 0.75, 0.25, 0.75], ["B", "2b", 0.75, 0.25, 0.25], ["H", "8g", 0.25, 0.5165, 0.6296]], "relaxed_in": "vdW-DF-cx", "starting_structure": "a calculated one from the Materials Project"}, "values": {"bulk_modulus_in_GPa": 20, "shear_modulus_in_GPa": 12, "Young's_modulus_in_GPa": 30}, "notes_on_the_results": {"notes": ["Elastic constants in GPa (atoms relaxed under strains of about 1%, x along a and y in the plane of a and b): C₁₁ = 41.2, C₁₂ = 8.0, C₁₃ = 9.9, C₃₃ = 44.8, C₄₄ = 9.1, C₆₆ = 9.7.", "A polycrystal, by Hill's mean: bulk modulus 20.3 GPa, shear modulus 11.7 GPa, Young's modulus 29.5 GPa, Poisson's ratio 0.26."]}, "run_times": {"this_calculation": ["The learned potential PET-OMat, finite-difference Hessian to precondition DFT's relaxation, 5 runs (12 atoms): 9 to 10 s each on 4 vCPUs (AMD EPYC), summing to 47 s.", "VASP, vdW-DF-cx relaxation in a fixed cell for the elastic constants, 5 runs (12 atoms, 245 k-points): from 25 s (1 step) to 1.7 min (3 steps) on 16 vCPUs, summing to 5.2 min.", "Together these used 86 vCPU-minutes."]}}